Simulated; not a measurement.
{"formula": "Sr2Pd3InGa4", "space_group": "P-4m2", "property": "Bader charges", "method": {"name": "r²SCAN, with Bader's analysis of the density", "program": "our DFT code", "known_error": "In our tests on over 100 crystals, our DFT code's and VASP's mean charges of an element differed by 0.01 e in the median, and by about 0.3 e at most, in perchlorates, where our DFT code's match a calculation with all the electrons."}, "notes": ["Sites are numbered by element in the order of the structure's list, and are given only where an element's atoms differ by 0.05 e or more.", "A Bader charge is not an oxidation state: in a salt it's usually smaller, and in an alloy it also counts how the atoms share the space.", "Our own script averages the atoms' charges, and gives any maximum of the density on a bond between two like atoms of a non-metal or metalloid to those atoms.", "Electrons between the atoms, as in an electride, count as an atom's unless the density has a maximum there."], "structure": {"cell": {"a": 4.389, "c": 10.825}, "sites": [["Sr", "2g", 0, 0.5, 0.2562], ["Pd", "1a", 0, 0, 0], ["Pd", "2g", 0, 0.5, 0.6205], ["In", "1b", 0.5, 0.5, 0], ["Ga", "1c", 0.5, 0.5, 0.5], ["Ga", "1d", 0, 0, 0.5], ["Ga", "2g", 0, 0.5, 0.8551]], "relaxed_in": "r²SCAN", "starting_structure": "a calculated one from the Alexandria database"}, "values": {"mean_charges_e": {"Sr": 1.4, "Pd": -0.96, "In": -0.03, "Ga": 0.03}, "charges_of_unlike_sites_e": {"Pd1": -0.8, "Pd2": -1.05, "Ga1": 0.22, "Ga2": 0.22, "Ga3": -0.16}, "mean_basin_volumes_Å3": {"Sr": 18.8, "Pd": 24.3, "In": 23.1, "Ga": 18.8}}, "ground_state": {"method": "r²SCAN", "program": "our DFT code", "energy_above_hull_meV_per_atom": 49, "magnetic_order": "none"}, "run_times": {"this_property": ["Our DFT code, r²SCAN single point with Bader charges (10 atoms, 432 k-points): 45 s on 4 vCPUs (AMD EPYC)."]}}